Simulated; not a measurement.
{"formula": "Y2Fe3Ir2B4", "space_group": "Fmmm", "property": "relaxed structure and formation energy", "method": {"name": "r²SCAN", "program": "dft", "known_error": "On magnetic metals in our tests, it missed measured formation enthalpies by 0.08 eV per atom and volumes by 2% on average. Its competing phases and elements may have used any of our builds. Put on one zero, their energies agreed within 0.13 meV per atom in nine of ten, but about one magnetic run in fifty ended in another state."}, "notes": ["A learned potential took the relaxation's first steps, and DFT finished it. No distortion of lower symmetry was looked for, except any that an order of spins or orbitals brings, so the crystal may be unstable against one.", "The values with spin–orbit coupling rest on a further run, with no atom moved and the spins started along c. All the others leave it out.", "The hull is built from a list of measured and predicted phases of these elements, in the same method. Most of those were relaxed by a learned potential and then loosely by DFT, which in a few left the potential's cell as it was.", "In our tests the cohesive energies of 22 transition metals missed by 0.4 eV per atom on average, and a compound carries its elements' errors in proportion.", "The states at the Fermi level are averaged over about 0.1 eV.", "A label such as Fe1 counts that element's sites, in the structure's order.", "Our list of phases has no other structure of this formula, so none was compared.", "r²SCAN puts the magnetic metals Cr, Fe and Co too low in energy beside many of their compounds, so one that has been made can seem unstable, most of all where that element is among its competing phases. In our tests, the formation energies of CoSb, Co₂P, Zr₂Co, HfCo₂, FeGe, FeSi and Cr₃Si lay about 0.1 to 0.2 eV per atom above measured ones, but those of Pt's alloys with Cr or Fe (CrPt₃, FePt, FePt₃ and Fe₃Pt) lay about as far below.", "r²SCAN can give a metal moments that are too large, or that the real one lacks, and can choose the wrong order."], "caution": "Some of these results are doubtful; see the notes after them.", "values": {"formation_energy_eV_per_atom": -0.493, "energy_above_hull_meV_per_atom": 95, "cohesive_energy_eV_per_atom": 6.06, "band_gap_eV": 0.0, "states_at_fermi_level_per_eV_per_atom": 0.48, "unenhanced_sommerfeld_coefficient_mJ_per_K2_per_mol_of_atoms": 1.13, "density_g_per_cm3": 8.95, "volume_Å3_per_atom": 13.04, "magnetic_order": "antiferromagnetic", "kind_of_order_is_decided_in_this_method": false, "net_moment_μB_per_formula_unit": 0.0, "formation_energy_with_spin_orbit_eV_per_atom": -0.488, "band_gap_with_spin_orbit_eV": 0.0, "states_at_fermi_level_with_spin_orbit_per_eV_per_atom": 0.49, "dimensions_of_bonding": 3, "is_polar": false, "nearest_neighbours_Å": {"Fe–B": 2.05, "Ir–B": 2.12, "Y–B": 2.93}, "neighbours": {"Y": "8 B (2 at 2.93, 4 at 3.08 and 2 at 3.33 Å), 4 Ir at 2.99 Å, 6 Fe (2 at 3.14 and 4 at 3.19 Å) and 3 Y (1 at 3.23 and 2 at 3.55 Å)", "Fe1": "4 B at 2.05 Å, 4 Fe at 2.76 Å and 4 Y at 3.14 Å", "Fe2": "4 B at 2.15 Å, 4 Fe (2 at 2.69 and 2 at 2.76 Å), 2 Ir at 2.77 Å and 4 Y at 3.19 Å", "Ir": "4 B at 2.12 Å, 2 Ir at 2.69 Å, 2 Fe at 2.77 Å and 4 Y at 2.99 Å", "B": "3 Fe (1 at 2.05 and 2 at 2.15 Å), 2 Ir at 2.12 Å and 3 Y (1 at 2.93 and 2 at 3.08 Å)"}, "lowest_mixture_of_other_formulas": [{"formula": "YIrB2", "space_group": "Pnma", "share_of_atoms": 0.466, "formation_energy_eV_per_atom": -0.808, "structure_is_from": "our own calculations"}, {"formula": "Fe2B", "space_group": "I4/mcm", "share_of_atoms": 0.393, "formation_energy_eV_per_atom": -0.243, "structure_is_from": "the Materials Project"}, {"formula": "Y4Ir3", "space_group": "R-3m", "share_of_atoms": 0.076, "formation_energy_eV_per_atom": -0.859, "structure_is_from": "Alexandria"}, {"formula": "Y2FeIr3", "space_group": "R-3m", "share_of_atoms": 0.066, "formation_energy_eV_per_atom": -0.772, "structure_is_by_analogy": true}], "energy_above_that_mixture_meV_per_atom": 95}, "structure": {"cell": {"a": 5.371, "b": 9.623, "c": 11.099}, "sites": [["Y", "8i", 0, 0, 0.3543], ["Fe", "4a", 0, 0, 0], ["Fe", "8e", 0.25, 0.25, 0], ["Ir", "8f", 0.25, 0.25, 0.25], ["B", "16m", 0, 0.1549, 0.1271]], "relaxed_in": "r²SCAN", "before_relaxation": {"source": "a calculated one from the Open Quantum Materials Database", "space_group": "Fmmm", "cell": {"a": 5.323, "b": 9.335, "c": 11.274}, "sites": [["Y", "8i", 0, 0, 0.3617], ["Fe", "4a", 0, 0, 0], ["Fe", "8e", 0.25, 0.25, 0], ["Ir", "8f", 0.25, 0.25, 0.25], ["B", "16m", 0, 0.1559, 0.1238]]}}, "notes_on_the_results": {"notes": ["The formation energy is relative to hcp Y (ferromagnetic in r²SCAN, unlike the real metal; the moments lower that metal by about 40 meV per Y atom), ferromagnetic bcc Fe, fcc Ir and α-rhombohedral B.", "The magnetic order is undecided, since the lowest states are too close to rank with confidence."]}, "run_times": {"relaxation_and_ground_state": ["The learned potential PET-OMat, first guess at the structure, which DFT may not use (11 atoms): 9 s on 4 vCPUs (AMD EPYC).", "r²SCAN single point, 6 runs (11 atoms): from 11 s (256 k-points, spin-polarised, light settings) to 34 s (320 k-points, spin-polarised, light settings) on 4 vCPUs, summing to 1.8 min.", "r²SCAN single point, 18 runs (spin-polarised): from 10 s (11 atoms, 360 k-points, light settings) to 2.0 min (22 atoms, 180 k-points, light settings) on 16 vCPUs, summing to 9.5 min.", "r²SCAN relaxation, 3 runs (spin-polarised): from 11 s (11 atoms, 256 k-points, 7 steps) to 66 s (22 atoms, 144 k-points, 7 steps) on 16 vCPUs, summing to 2.0 min.", "r²SCAN single point with band energies (22 atoms, 384 k-points, bands at 145 k-points, spin-polarised): 45 s on 16 vCPUs (AMD EPYC).", "r²SCAN single point with density of states (22 atoms, 81 k-points, 648-point k-mesh for the density of states, spin-polarised): 39 s on 16 vCPUs (Intel Xeon).", "r²SCAN+SOC single point with density of states (22 atoms, 81 k-points, 648-point k-mesh for the density of states): 3.6 min on 16 vCPUs (Intel Xeon).", "Together these used 4.5 vCPU-hours."]}}